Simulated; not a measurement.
{"formula": "YPt2Sn", "space_group": "Cmcm", "property": "relaxed structure and formation energy", "method": {"name": "r²SCAN", "program": "our DFT code", "known_error": "On alloys and other crystals with few anions or none in our tests, it missed measured formation enthalpies by 0.05 eV per atom and volumes by 1.5% on average. Its competing phases and elements may have used any of our builds. Put on one zero, their energies agreed within 0.13 meV per atom in nine of ten, but about one magnetic run in fifty ended in another state."}, "notes": ["A learned potential took the relaxation's first steps, and DFT finished it. No distortion of lower symmetry was looked for, except any that an order of spins or orbitals brings, so the crystal may be unstable against one.", "The values with spin–orbit coupling rest on a further run, with no atom moved. All the others leave it out. In our tests on six compounds, our DFT code and VASP differed by 0.01 eV per atom on average in the coupling's effect on the formation energy.", "The hull is built from a list of measured and predicted phases of these elements, in the same method. Most of those were relaxed by a learned potential and then loosely by DFT, which in a few left the potential's cell as it was.", "In our tests the cohesive energies of 22 transition metals missed by 0.4 eV per atom on average, and a compound carries its elements' errors in proportion.", "The states at the Fermi level are averaged over about 0.1 eV.", "The formation energy is relative to hcp Y (ferromagnetic in r²SCAN, unlike the real metal; the moments lower that metal by about 40 meV per Y atom), fcc Pt and grey Sn.", "r²SCAN puts grey tin, the reference for Sn, about 0.1 eV per atom too far below white tin, the metal (against the real difference in Mehl et al., arXiv:2010.07168). So a metal's formation energy can be about 0.1 eV too high for each Sn atom, as our fit to measured intermetallics also finds, with a wide scatter. That changes its energy above the hull only where elemental Sn is a competing phase."], "caution": "Some of these results are doubtful; see the notes after them.", "structure": {"cell": {"a": 3.799, "b": 11.64, "c": 7.297}, "sites": [["Y", "4c", 0, 0.0361, 0.25], ["Pt", "8f", 0, 0.3799, 0.0531], ["Sn", "4c", 0, 0.7599, 0.25]], "relaxed_in": "r²SCAN", "before_relaxation": {"source": "a calculated one from the Alexandria database", "space_group": "Cmcm", "cell": {"a": 3.8, "b": 11.777, "c": 7.347}, "sites": [["Y", "4c", 0, 0.0356, 0.25], ["Pt", "8f", 0, 0.3806, 0.0523], ["Sn", "4c", 0, 0.7596, 0.25]]}}, "values": {"formation_energy_eV_per_atom": -1.035, "energy_above_hull_meV_per_atom": 48, "cohesive_energy_eV_per_atom": 5.72, "band_gap_eV": 0.0, "states_at_fermi_level_per_eV_per_atom": 0.31, "unenhanced_sommerfeld_coefficient_mJ_per_K2_per_mol_of_atoms": 0.74, "density_g_per_cm3": 12.3, "volume_Å3_per_atom": 20.17, "magnetic_order": "none", "formation_energy_with_spin_orbit_eV_per_atom": -1.0, "band_gap_with_spin_orbit_eV": 0.0, "states_at_fermi_level_with_spin_orbit_per_eV_per_atom": 0.31, "dimensions_of_bonding": 3, "is_polar": false, "nearest_neighbours_Å": {"Pt–Sn": 2.75, "Y–Pt": 3.0}, "neighbours": {"Y": "8 Pt (4 at 3.00 and 4 at 3.08 Å) and 3 Sn (1 at 3.21 and 2 at 3.22 Å)", "Pt": "3 Sn (1 at 2.75 and 2 at 2.76 Å), 2 Pt at 2.87 and 2.90 Å and 4 Y (2 at 3.00 and 2 at 3.08 Å)", "Sn": "6 Pt (2 at 2.75 and 4 at 2.76 Å) and 3 Y (1 at 3.21 and 2 at 3.22 Å)"}, "shortest_distances_of_other_pairs_Å": {"Y–Y": 3.74, "Sn–Sn": 3.8}, "lowest_mixture_of_other_formulas": [{"formula": "YPt2", "space_group": "Cmcm", "share_of_atoms": 0.375, "formation_energy_eV_per_atom": -1.216, "structure_is_from": "our own calculations"}, {"formula": "YPtSn", "space_group": "P-62m", "share_of_atoms": 0.375, "formation_energy_eV_per_atom": -1.183, "structure_is_by_analogy": true}, {"formula": "PtSn", "space_group": "P6_3/mmc", "share_of_atoms": 0.25, "formation_energy_eV_per_atom": -0.607, "structure_is_from": "the Materials Project"}], "energy_above_that_mixture_meV_per_atom": 17}, "notes_on_the_results": {"notes": ["The crystal lies 48 meV per atom above another structure of this formula, one from the Materials Project in space group P6_3/mmc. That structure has a formation energy of −1.083 eV per atom and 20.2 Å³ per atom, and is listed with 8 atoms in its primitive cell. On its own mesh of k-points, that structure's gap is zero in r²SCAN.", "The YPt₂ in the mixture lies 45 meV per atom below a measured form, which is in space group Fd-3m (COD 2310882).", "No lower state came from starting with parallel spins."]}, "run_times": {"relaxation_and_ground_state": ["The learned potential PET-MAD, first guess at the structure, which DFT may not use (8 atoms): 12 s on 4 vCPUs (AMD EPYC).", "Our DFT code, r²SCAN single point, 5 runs (8 atoms): from 11 s (72 k-points, spin-polarised) to 30 s (540 k-points) on 4 vCPUs, summing to 1.7 min.", "Our DFT code, r²SCAN relaxation, 2 runs (8 atoms): 8 s (240 k-points, 5 steps) and 16 s (540 k-points, 6 steps) on 16 vCPUs (Intel Xeon).", "Our DFT code, r²SCAN single point with band energies (8 atoms, 288 k-points, bands at 244 k-points): 13 s on 16 vCPUs (Intel Xeon).", "Our DFT code, r²SCAN single point with density of states (8 atoms, 108 k-points, 864-point k-mesh for the density of states): 20 s on 4 vCPUs (AMD EPYC).", "Our DFT code, r²SCAN+SOC single point with density of states (8 atoms, 108 k-points, 864-point k-mesh for the density of states): 28 s on 16 vCPUs (Intel Xeon).", "Together these used 26 vCPU-minutes."]}}